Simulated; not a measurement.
{"formula": "YAuSi", "space_group": "P-6m2", "property": "relaxed structure and formation energy", "method": {"name": "r²SCAN", "program": "our DFT code", "known_error": "On alloys and other crystals with few anions or none in our tests, it missed measured formation enthalpies by 0.05 eV per atom and volumes by 1.5% on average. Its competing phases and elements may have used any of our builds. Put on one zero, their energies agreed within 0.13 meV per atom in nine of ten, but about one magnetic run in fifty ended in another state."}, "notes": ["A learned potential took the relaxation's first steps, and DFT finished it. No distortion of lower symmetry was looked for, except any that an order of spins or orbitals brings, so the crystal may be unstable against one.", "The values with spin–orbit coupling rest on a further run, with no atom moved. All the others leave it out. In our tests on six compounds, our DFT code and VASP differed by 0.01 eV per atom on average in the coupling's effect on the formation energy.", "The hull is built from a list of measured and predicted phases of these elements, in the same method. Most of those were relaxed by a learned potential and then loosely by DFT, which in a few left the potential's cell as it was.", "In our tests the cohesive energies of 22 transition metals missed by 0.4 eV per atom on average, and a compound carries its elements' errors in proportion.", "The states at the Fermi level are averaged over about 0.1 eV.", "The formation energy is relative to hcp Y (ferromagnetic in r²SCAN, unlike the real metal; the moments lower that metal by about 40 meV per Y atom), fcc Au and diamond Si."], "values": {"formation_energy_eV_per_atom": -0.91, "energy_above_hull_meV_per_atom": 8, "cohesive_energy_eV_per_atom": 4.98, "band_gap_eV": 0.0, "states_at_fermi_level_per_eV_per_atom": 0.49, "unenhanced_sommerfeld_coefficient_mJ_per_K2_per_mol_of_atoms": 1.14, "density_g_per_cm3": 8.36, "volume_Å3_per_atom": 20.78, "magnetic_order": "none", "formation_energy_with_spin_orbit_eV_per_atom": -0.947, "band_gap_with_spin_orbit_eV": 0.0, "states_at_fermi_level_with_spin_orbit_per_eV_per_atom": 0.49, "dimensions_of_bonding": 3, "is_polar": false, "nearest_neighbours_Å": {"Au–Si": 2.44, "Y–Au": 3.17}, "neighbours": {"Y": "6 Au at 3.17 Å and 6 Si at 3.17 Å", "Au": "3 Si at 2.44 Å and 6 Y at 3.17 Å", "Si": "3 Au at 2.44 Å and 6 Y at 3.17 Å"}, "lowest_mixture_of_other_formulas": [{"formula": "Y3Au2Si4", "space_group": "C2/m", "share_of_atoms": 0.75, "formation_energy_eV_per_atom": -0.88, "structure_is_from": "OQMD"}, {"formula": "YAu2", "space_group": "I4/mmm", "share_of_atoms": 0.25, "formation_energy_eV_per_atom": -0.919, "structure_is_from": "the Materials Project"}], "energy_above_that_mixture_meV_per_atom": -20}, "measured": ["Measured on YSiAu (P63mc): volume 20.03 Å³/atom (diffraction)."], "structure": {"cell": {"a": 4.219, "c": 4.044}, "sites": [["Y", "1a", 0, 0, 0], ["Au", "1d", "1/3", "2/3", 0.5], ["Si", "1f", "2/3", "1/3", 0.5]], "relaxed_in": "r²SCAN", "before_relaxation": {"source": "a calculated one from the Alexandria database", "space_group": "P-6m2", "cell": {"a": 4.332, "c": 3.791}, "sites": [["Y", "1a", 0, 0, 0], ["Au", "1d", "1/3", "2/3", 0.5], ["Si", "1f", "2/3", "1/3", 0.5]]}}, "notes_on_the_results": {"notes": ["The crystal lies 8 meV per atom above another structure of this formula, a measured one (COD 1510299) in space group P6_3mc. That structure has a formation energy of −0.918 eV per atom and 20.7 Å³ per atom, and is listed with 6 atoms in its primitive cell. On its own mesh of k-points, that structure's gap is zero in r²SCAN.", "The relaxed crystal is itself among the listed phases, one built by analogy with a form of LuAuSi.", "No lower state came from starting with parallel or opposed spins."]}, "run_times": {"relaxation_and_ground_state": ["The learned potential PET-MAD, first guess at the structure, which DFT may not use (3 atoms): 18 s on 4 vCPUs (AMD EPYC).", "Our DFT code, r²SCAN single point, 11 runs: from 5 s (3 atoms, 9×9×9 k-mesh, light settings) to 23 s (6 atoms, 450 k-points, spin-polarised, light settings) on 4 vCPUs (AMD EPYC), summing to 1.8 min.", "Our DFT code, r²SCAN relaxation (3 atoms, 9×9×9 k-mesh, 5 steps): 9 s on 4 vCPUs (AMD EPYC).", "Our DFT code, r²SCAN relaxation (3 atoms, 4,352 k-points, 5 steps): 9 s on 16 vCPUs (AMD EPYC).", "Our DFT code, r²SCAN single point with band energies (3 atoms, 10×10×10 k-mesh, bands at 278 k-points): 9 s on 4 vCPUs (AMD EPYC).", "Our DFT code, r²SCAN single point with density of states (3 atoms, 14×14×14 k-mesh): 17 s on 4 vCPUs (AMD EPYC).", "Our DFT code, r²SCAN+SOC single point with density of states (3 atoms, 14×14×14 k-mesh): 12 s on 16 vCPUs (AMD EPYC).", "Together these used 16 vCPU-minutes."]}}